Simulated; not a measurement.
{"formula": "TaN", "space_group": "P-6m2", "property": "vacancy", "of": {"defect": "Ta vacancy", "charge": 0}, "method": {"name": "r²SCAN supercell, relaxed in a fixed cell", "program": "dft", "known_error": "In 25 pure metals the vacancy's energy was 0.3 eV from the measured one on average and up to 1.1 eV off; no alloy or metallic compound was checked, and of magnetic compounds only two oxides, whose O vacancies were 0.3 and 0.9 eV too high."}, "notes": ["It is in a supercell of 64 atoms that repeats every 9.7 Å.", "In the compound the chemical potential of Ta is at most its element's, and wherever it is lower, the vacancy costs less by as much.", "The values leave out spin–orbit coupling.", "The remaining notes are on the crystal's structure and ground state.", "A real form can lie above another if it is made at high pressure or temperature. DFT can also misrank two forms, as r²SCAN puts rutile above anatase, and hcp Co above bcc."], "caution": "Some of these results are doubtful; see the notes after them.", "values": {"formation_energy_with_its_atom_put_in_its_element_eV": 3.71, "the_same_with_no_atom_moved_eV": 4.95, "element_as": "bcc Ta (space group Im-3m)", "change_of_net_moment_muB": null}, "structure": {"cell": {"a": 2.936, "c": 2.885}, "sites": [["Ta", "1a", 0, 0, 0], ["N", "1d", "1/3", "2/3", 0.5]], "relaxed_in": "r²SCAN", "starting_structure": "a measured one from the Crystallography Open Database"}, "ground_state": {"method": "r²SCAN", "program": "dft", "energy_above_hull_meV_per_atom": 22, "magnetic_order": "none"}, "notes_on_the_results": {"notes": ["Relaxing moves the nearest atoms: 6 N by 0.10 Å outwards on average.", "A learned potential (PET-OMat) gave DFT its first guess, and found no other low minimum by pushing the atoms around this vacancy.", "It came out with a moment of 1.1 μB, which isn't settled, since r²SCAN gives false moments to some non-magnetic metals.", "The remaining notes are on the crystal's structure and ground state.", "The crystal lies 22 meV per atom above another structure of this formula, a measured one (COD 2106407) in space group P-62m."]}, "run_times": {"this_property": ["The learned potential PET-OMat, relaxations of a supercell with a vacancy (63 atoms, 1 defect position): 31 s on 16 vCPUs (AMD EPYC).", "r²SCAN relaxation in a fixed cell, 3 runs (3×3×3 k-mesh, 4 steps): from 27 s (63 atoms) to 72 s (63 atoms, spin-polarised) on 16 vCPUs (AMD EPYC), summing to 2.2 min.", "r²SCAN single point, 4 runs (63 atoms, spin-polarised): from 51 s (3×3×3 k-mesh) to 3.9 min (6×6×6 k-mesh) on 16 vCPUs, summing to 8.9 min.", "r²SCAN single point, 2 runs (2 atoms): 6 s (864 k-points) and 13 s (6,912 k-points) on 4 vCPUs.", "Together these used 3.1 vCPU-hours.", "Its runs, timed or not, include those on the perfect crystal, but not any shared ones behind its element's energy."]}}